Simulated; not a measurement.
{"formula": "Cs4CuAuP2", "space_group": "C2/m", "property": "effective masses", "method": {"name": "r²SCAN+rVV10 without spin–orbit coupling or phonons, as the bare bands' conductivity masses, averaged over each edge's carriers at 300 K", "program": "The DFT code and BoltzTraP2 26.3.1", "known_error": "In our tests against HSE06 with spin–orbit coupling, r²SCAN's mean masses were 8% off for the electrons of 12 semiconductors and 13% off for the holes of nine, which were mostly too light."}, "notes": ["A carrier's mass is the harmonic mean over directions.", "The distance to the next band is the least at one k-point, among the states within 0.1 eV of the edge.", "Spin–orbit coupling on its heavy atoms can change the masses markedly.", "Coordinates of k are in the reciprocal axes of the conventional cell."], "caution": "The crystal's structure or ground state is in some doubt; see the notes after the results.", "structure": {"cell": {"a": 7.604, "b": 10.903, "c": 6.303, "beta": 90.74}, "sites": [["Cs", "8j", 0.1495, 0.3301, 0.2511], ["Cu", "2a", 0, 0, 0], ["Au", "2c", 0, 0, 0.5], ["P", "4i", 0.2224, 0, 0.2328]], "relaxed_in": "r²SCAN+rVV10", "starting_structure": "a calculated one from the Open Quantum Materials Database"}, "values": {"electron_mass_mₑ": 0.39, "electron_masses_by_direction_mₑ": {"along a": 0.3, "along c": 0.42, "along b": 0.51}, "electron_density_of_states_mass_mₑ": 0.65, "effective_density_of_conduction_states_at_300_K_per_cm3": 1.3e+19, "conduction_bottom_at": "zone-boundary point k = (0.5, 0.5, 0)", "distance_to_the_next_conduction_band_eV": 0.85, "hole_mass_mₑ": 1.2, "hole_masses_by_direction_mₑ": {"along b": 0.82, "at 4° from c": 1.0, "at 4° from the normal to the bc plane": 4.5}, "hole_density_of_states_mass_mₑ": 1.3, "effective_density_of_valence_states_at_300_K_per_cm3": 3.7e+19, "valence_top_at": "Γ", "distance_to_the_next_valence_band_eV": 0.78}, "ground_state": {"method": "r²SCAN+rVV10", "program": "dft", "energy_above_hull_meV_per_atom": 0, "magnetic_order": "none"}, "notes_on_the_results": {"notes": ["The remaining notes are on the crystal's structure and ground state.", "At its size, the gap in r²SCAN+rVV10 is typically 20 to 40% too narrow, by our tests, and can be under half the real one."]}, "run_times": {"this_property": ["r²SCAN+rVV10 single point with band energies, 6 runs (8 atoms, 36 k-points): from 5 s (bands at 63 k-points) to 17 s (bands at 320 k-points) on 16 vCPUs, summing to 68 s.", "BoltzTraP2, band interpolation and Boltzmann transport (8 atoms, 2 bands, 751 irreducible k-points): 23 s on 4 vCPUs (AMD EPYC).", "Together these used 20 vCPU-minutes."]}}